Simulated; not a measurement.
{"formula": "Cs6H2ClF3", "space_group": "C2/m", "property": "relaxed structure and formation energy", "method": {"name": "r²SCAN+rVV10", "program": "dft"}, "notes": ["A learned potential took the relaxation's first steps, and DFT finished it. No distortion of lower symmetry was looked for, except any that an order of spins or orbitals brings, so the crystal may be unstable against one.", "The hull is built from a list of measured and predicted phases of these elements, in the same method. Most of those were relaxed by a learned potential and then loosely by DFT, which in a few left the potential's cell as it was.", "A label such as Cs1 counts that element's sites, in the structure's order.", "The formation energy is relative to bcc Cs, H₂ molecules, Cl₂ molecules and F₂ molecules.", "Our list of phases has no other structure of this formula, so none was compared.", "The gap in r²SCAN+rVV10 is typically 20 to 30% too narrow, by our tests."], "structure": {"cell": {"a": 19.31, "b": 4.375, "c": 8.909, "beta": 104.35}, "sites": [["Cs", "4i", 0.1635, 0, 0.5909], ["Cs", "4i", 0.1772, 0, 0.0783], ["Cs", "4i", 0.4958, 0, 0.2785], ["H", "4i", 0.3317, 0, 0.6648], ["Cl", "2a", 0, 0, 0], ["F", "2c", 0, 0, 0.5], ["F", "4i", 0.3348, 0, 0.1711]], "relaxed_in": "r²SCAN+rVV10", "before_relaxation": {"source": "a calculated one from the Alexandria database", "space_group": "C2/m", "cell": {"a": 19.752, "b": 4.498, "c": 9.094, "beta": 103.87}, "sites": [["Cs", "4i", 0.1653, 0, 0.5885], ["Cs", "4i", 0.176, 0, 0.082], ["Cs", "4i", 0.4957, 0, 0.2753], ["H", "4i", 0.3312, 0, 0.6639], ["Cl", "2a", 0, 0, 0], ["F", "2c", 0, 0, 0.5], ["F", "4i", 0.3328, 0, 0.1721]]}}, "values": {"formation_energy_eV_per_atom": -1.921, "energy_above_hull_meV_per_atom": 29, "cohesive_energy_eV_per_atom": 3.03, "band_gap_eV": 3.68, "gap_is_direct": false, "least_direct_gap_eV": 3.73, "density_g_per_cm3": 4.06, "volume_Å3_per_atom": 30.38, "magnetic_order": "none", "dimensions_of_bonding": 3, "is_polar": false, "nearest_neighbours_Å": {"Cs–F": 2.93, "Cs–H": 3.15, "Cs–Cl": 3.32}, "neighbours": {"Cs1": "3 F (2 at 3.04 and 1 at 3.06 Å) and 3 H (1 at 3.15 and 2 at 3.18 Å) [CsF₃H₃ octahedron]", "Cs2": "3 F (1 at 2.95 and 2 at 3.09 Å), 2 H at 3.20 Å and 1 Cl at 3.32 Å [CsF₃H₂Cl octahedron, uneven bonds, angles 85 to 95°]", "Cs3": "3 F (2 at 2.93 and 1 at 3.02 Å), 1 H at 3.24 Å and 2 Cl at 3.32 Å [CsF₃HCl₂ octahedron, uneven bonds, angles 82 to 96°]", "H": "6 Cs at 3.15 to 3.24 Å", "Cl": "6 Cs at 3.32 Å", "F1": "6 Cs (4 at 2.93 and 2 at 3.06 Å)", "F2": "6 Cs at 2.95 to 3.09 Å"}, "shortest_distances_of_other_pairs_Å": {"Cs–Cs": 3.91}, "lowest_mixture_of_other_formulas": [{"formula": "CsF", "space_group": "Fm-3m", "share_of_atoms": 0.5, "formation_energy_eV_per_atom": -2.919, "structure_is_from": "the Materials Project"}, {"formula": "CsH", "space_group": "Pm-3m", "share_of_atoms": 0.333, "formation_energy_eV_per_atom": -0.3, "structure_is_from": "the Materials Project"}, {"formula": "CsCl", "space_group": "Pm-3m", "share_of_atoms": 0.167, "formation_energy_eV_per_atom": -2.341, "structure_is_from": "the Materials Project"}], "energy_above_that_mixture_meV_per_atom": 29}, "notes_on_the_results": {"notes": ["The CsH in the mixture lies 7 meV per atom below a measured form, which is in space group Fm-3m (COD 9008622).", "No moments survive from a start with parallel spins.", "The band gap is indirect, from a point near k = (0.43, 0.43, 0.44) to the zone-boundary point k = (1, 0, 0). The least direct gap lies at the zone-boundary point k = (0.5, 0.5, 0). Here k is in the reciprocal axes of the conventional cell."], "on_the_method": {"known_error": "On compounds with a large volume per atom in our tests, it missed measured formation enthalpies by 0.06 eV per atom and volumes by 1.7% on average. Its competing phases and elements may have used any of our builds. Put on one zero, their energies agreed within 0.13 meV per atom in nine of ten, but about one magnetic run in fifty ended in another state."}}, "run_times": {"relaxation_and_ground_state": ["The learned potential PET-MAD, first guess at the structure, which DFT may not use (12 atoms): 10 s on 4 vCPUs (AMD EPYC).", "r²SCAN+rVV10 single point (12 atoms, 24 k-points, spin-polarised): 23 s on 4 vCPUs (Intel Xeon).", "r²SCAN+rVV10 single point (12 atoms, 120 k-points): 7 s on 16 vCPUs (Intel Xeon).", "r²SCAN+rVV10 relaxation (12 atoms, 24 k-points, 5 steps): 8 s on 16 vCPUs (Intel Xeon).", "r²SCAN+rVV10 single point with band energies, 3 runs (12 atoms, 24 k-points): from 8 s (bands at 30 k-points) to 12 s (bands at 64 k-points) on 16 vCPUs (Intel Xeon), summing to 29 s.", "Together these used 14 vCPU-minutes."]}}